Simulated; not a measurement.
{"formula": "Ca2Cu9Zn3", "space_group": "C222", "property": "optical response and colour of a metal", "method": {"name": "r²SCAN", "program": "dft", "known_error": "In our tests on 21 metals, its reflectance near 633 nm missed the measured one by 4 percentage points in the median, but by 19 to 28 in copper, TiN and AuAl₂, and in an earlier test by 38 in VN."}, "notes": ["The spectrum is that of independent particles, without local fields or spin–orbit coupling. The free electrons' damping isn't calculated, but taken as 0.1 eV. The transitions between bands are smeared by 0.1 eV, and their lifetimes, which would smooth peaks and dips, are left out.", "A reflectance is a flat surface's at normal incidence, and the colour is that of its mirror reflection in daylight. They and ε are means over polarisations. The film is free-standing and has that mean ε, and the sunlight is AM1.5G. The sphere is far smaller than the wavelength, and a value for a range is a mean over photon energy.", "r²SCAN puts the filled d bands of Cu too high, so any transitions from them begin too low, in a true metal by some tenths of an eV.", "The lowest plasmon is taken as the first energy at which ε₁ rises through zero with an ε₂ under 2, or under 5 if that zero is sharp. The strongest peak of energy loss can lie far higher. Over 8 eV ε₁ often grazes zero, so the plasmon can be many eV wide, and another zero could have counted. Its energy hasn't been tested against measurement."], "structure": {"cell": {"a": 4.934, "b": 9.037, "c": 9.05}, "sites": [["Ca", "4k", 0.25, 0.25, 0.2487], ["Cu", "2a", 0, 0, 0], ["Cu", "4k", 0.25, 0.25, 0.5597], ["Cu", "4k", 0.25, 0.25, 0.9415], ["Cu", "8l", 0.2475, 0.0595, 0.752], ["Zn", "2b", 0, 0.5, 0], ["Zn", "2c", 0.5, 0, 0.5], ["Zn", "2d", 0, 0, 0.5]], "relaxed_in": "r²SCAN", "starting_structure": "a guess, made by putting other elements into another crystal's structure, and relaxing or resizing it with learned potentials"}, "values": {"unscreened_plasma_energy_of_free_electrons_eV": 5.48, "polarisation_of_plasmon_and_onset": "none, as they are those of the mean ε", "lowest_plasmon_eV": 12.15, "interband_onset_eV": null, "reflectance_percent": {"450 nm": 59, "550 nm": 70, "633 nm": 79, "650 nm": 80}, "permittivity_at_633_nm": {"ε1": -17, "ε2": 11}, "interband_ε2": {"0.5 eV": 72, "0.75 eV": 60, "1 eV": 45, "1.25 eV": 31, "1.5 eV": 27, "2 eV": 10, "3 eV": 7.8, "5 eV": 4.8}, "plasmonic_quality_−ε1/ε2_at_633_nm": 1.5, "colour_CIELAB": {"L*": 87, "a*": 4, "b*": 10, "C*": 11}, "sunlight_absorbed_by_an_opaque_piece_percent": 26, "daylight_through_a_10_nm_film_percent": 36, "width_of_hyperbolic_range_eV": 0.0, "absorption_of_a_small_sphere_in_water_um2_per_um3": {"400 to 700 nm": 23, "700 to 1350 nm": 2.7}, "mean_interband_ε2_from_800_to_2500_nm": 47}, "ground_state": {"method": "r²SCAN", "program": "dft", "energy_above_hull_meV_per_atom": 51, "magnetic_order": "none"}, "notes_on_the_results": {"notes": ["With the transitions between bands, the lowest plasmon lies at 12.15 eV, where the mean ε₁ rises through zero and ε₂, with the free electrons' part, is 1.1.", "The mean ε₂ of the transitions between bands is already over 1 at 0.3 eV, the lowest energy that is looked at, so no onset is given. A clear window, in which it stays under 1 just above the plasmon, is looked for only where the plasmon lies under 5 eV.", "The absorption of a small sphere of it in water has no strong, clear peak between 0.5 and 5 eV, but rises to 105 μm² per μm³ by 5 eV. The sphere's plasmon needs ε₁ near −3.5 and a small ε₂."]}, "run_times": {"this_property": ["r²SCAN single point with independent-particle optics (14 atoms, 320 k-points, 160-point k-mesh for the optics, 187 bands, k·p interpolation between the k-points): 3.4 min on 4 vCPUs (AMD EPYC)."]}}